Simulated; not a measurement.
{"formula": "NbVIr2Sn2", "space_group": "Pm", "property": "Bader charges", "method": {"name": "r²SCAN, with Bader's analysis of the density", "program": "our DFT code", "known_error": "In our tests on over 100 crystals, our DFT code's and VASP's mean charges of an element differed by 0.01 e in the median, and by about 0.3 e at most, in perchlorates, where our DFT code's match a calculation with all the electrons."}, "notes": ["Sites are numbered by element in the order of the structure's list, and are given only where an element's atoms differ by 0.05 e or more.", "A Bader charge is not an oxidation state: in a salt it's usually smaller, and in an alloy it also counts how the atoms share the space.", "Our own script averages the atoms' charges, and gives any maximum of the density on a bond between two like atoms of a non-metal or metalloid to those atoms.", "The values leave out spin–orbit coupling.", "The remaining notes are on the crystal's structure and ground state.", "In an intermetallic compound, boride, carbide or silicide of a transition metal, the gap in r²SCAN can be too wide as well as too narrow."], "values": {"mean_charges_e": {"Nb": 1.4, "V": 1.24, "Ir": -1.76, "Sn": 0.44}, "charges_of_unlike_sites_e": {"Sn1": 0.46, "Sn2": 0.42, "Sn3": 0.48, "Sn4": 0.45, "Sn5": 0.39, "Sn6": 0.47, "Sn7": 0.42, "Sn8": 0.45}, "mean_basin_volumes_Å3": {"Nb": 14.8, "V": 11.5, "Ir": 24.8, "Sn": 19.6}}, "structure": {"cell": {"a": 8.664, "b": 4.338, "c": 12.999, "beta": 109.47}, "sites": [["Nb", "1a", 0, 0, 0], ["Nb", "1a", 0.2509, 0, 0.4986], ["Nb", "1a", 0.5014, 0, 0.0001], ["Nb", "1b", 0.1245, 0.5, 0.7486], ["V", "1a", 0.7482, 0, 0.4967], ["V", "1b", 0.3765, 0.5, 0.25], ["V", "1b", 0.6246, 0.5, 0.7466], ["V", "1b", 0.8749, 0.5, 0.2498], ["Ir", "1a", 0.1868, 0, 0.8744], ["Ir", "1a", 0.44, 0, 0.3722], ["Ir", "1a", 0.6878, 0, 0.8715], ["Ir", "1a", 0.9345, 0, 0.3736], ["Ir", "1b", 0.0632, 0.5, 0.1283], ["Ir", "1b", 0.3166, 0.5, 0.624], ["Ir", "1b", 0.566, 0.5, 0.1274], ["Ir", "1b", 0.8081, 0.5, 0.6209], ["Sn", "1a", 0.1257, 0, 0.2512], ["Sn", "1a", 0.378, 0, 0.749], ["Sn", "1a", 0.6265, 0, 0.2502], ["Sn", "1a", 0.8701, 0, 0.7446], ["Sn", "1b", 0.2519, 0.5, 0.0032], ["Sn", "1b", 0.5015, 0.5, 0.4958], ["Sn", "1b", 0.7504, 0.5, 0.9986], ["Sn", "1b", 0.9965, 0.5, 0.4973]], "relaxed_in": "r²SCAN", "starting_structure": "a calculated one from the Open Quantum Materials Database"}, "ground_state": {"method": "r²SCAN", "program": "our DFT code", "energy_above_hull_meV_per_atom": 30, "magnetic_order": "none"}, "run_times": {"this_property": ["Our DFT code, r²SCAN single point with Bader charges (24 atoms, 100 k-points): 43 s on 16 vCPUs (AMD EPYC)."]}}